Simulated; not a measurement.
{"formula": "Ca3Ni2Zn7", "space_group": "R-3m", "property": "plasma frequency and Fermi velocity", "method": {"name": "r²SCAN", "program": "The DFT code and BoltzTraP2 26.3.1", "known_error": "In our tests on 28 metals, its plasma frequencies missed the measured ones by 13% in the median and were mostly too high, most of all in the magnets Fe and FeSn, at 1.7 and 2.6 times the measured."}, "notes": ["BoltzTraP2 interpolated the bands from 826 irreducible k-points. The sums over the Fermi surface are at 300 K, without spin–orbit coupling. The plasma frequency is Drude's, unscreened. All electrons are taken to have one mean free path λ, which isn't calculated. Correlations that make electrons heavier are left out."], "values": {"plasma_frequency_eV": 3.96, "rms_fermi_velocity_1e5_m_per_s": 4.41, "resistivity_times_mean_free_path_1e-16_ohm_m2": 15.5, "lowest_plasma_frequency_eV": 3.73, "highest_plasma_frequency_eV": 4.37, "resistivity_times_mean_free_path_along_best_axis_1e-16_ohm_m2": 12.3, "resistivity_times_mean_free_path_along_worst_axis_1e-16_ohm_m2": 17.9}, "structure": {"cell": {"a": 5.387, "c": 25.004}, "sites": [["Ca", "3a", 0, 0, 0], ["Ca", "6c", 0, 0, 0.1447], ["Ni", "6c", 0, 0, 0.3316], ["Zn", "3b", 0, 0, 0.5], ["Zn", "18h", 0.1641, 0.8359, 0.4097]], "relaxed_in": "r²SCAN", "starting_structure": "a calculated one from the Alexandria database"}, "ground_state": {"method": "r²SCAN", "program": "dft", "energy_above_hull_meV_per_atom": 55, "magnetic_order": "none"}, "notes_on_the_results": {"notes": ["The plasma frequency is 3.73 eV in the ab plane and 4.37 along c, with a root mean square of 3.96. On their own k-mesh, these sums have 0.54 states per eV and atom at the Fermi level.", "The resistivity times λ is 17.9 × 10⁻¹⁶ Ω m² in the ab plane and 12.3 along c, with a harmonic mean of 15.5."]}, "run_times": {"this_property": ["r²SCAN single point with band energies (12 atoms, 242 k-points, bands at 48 k-points): 25 s on 4 vCPUs (AMD EPYC).", "r²SCAN single point with band energies, 6 runs (12 atoms, 242 k-points): from 14 s (bands at 132 k-points) to 46 s (bands at 826 k-points) on 16 vCPUs (AMD EPYC), summing to 2.6 min.", "BoltzTraP2, band interpolation and Boltzmann transport, 4 runs (12 atoms): from 9 s (9 bands, 48 irreducible k-points) to 12 s (9 bands, 826 irreducible k-points) on 4 vCPUs (AMD EPYC), summing to 41 s.", "Together these used 46 vCPU-minutes."]}}